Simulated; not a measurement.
{"formula": "SrZn2P2", "space_group": "I4/mmm", "property": "refractive index and optical absorption", "method": {"name": "r²SCAN by independent particles, moved to HSE06's gap, without excitons, local fields, phonons or spin–orbit coupling", "program": "dft", "known_error": "In our tests on 54 crystals with direct gaps over 1.2 eV, it missed the refractive index measured below the gap by 3% on average, while Abbe numbers were about a quarter too high, and absorption near the edge was often only half the measured."}, "notes": ["Coordinates of k are in the reciprocal axes of the conventional cell."], "caution": "Some of these results are doubtful; see the notes after them.", "values": {"refractive_index_at_long_wavelengths": 3.15, "electronic_permittivity": 9.91, "refractive_index_at_589_nm": 3.51, "refractive_index_at_589_nm_by_polarisation": {"across c": 3.42, "along c": 3.71}, "birefringence_at_long_wavelengths": 0.068, "birefringence_at_589_nm": 0.295, "abbe_number": null, "onset_of_direct_absorption_at_1_per_μm_eV": 1.54, "onset_above_band_gap_eV": 0.61, "onset_of_direct_absorption_at_10_per_μm_eV": 2.81, "direct_absorption_at_589_nm_per_μm": 3.8, "efficiency_of_an_ideal_solar_cell_0.5_μm_thick_by_direct_absorption_percent": 16.2}, "structure": {"cell": {"a": 3.924, "c": 12.994}, "sites": [["Sr", "2a", 0, 0, 0], ["Zn", "4d", 0, 0.5, 0.25], ["P", "4e", 0, 0, 0.364]], "relaxed_in": "r²SCAN", "starting_structure": "a calculated one from the Alexandria database"}, "ground_state": {"method": "r²SCAN", "program": "dft", "energy_above_hull_meV_per_atom": 87, "magnetic_order": "none"}, "notes_on_the_results": {"notes": ["Every transition is moved up by 0.42 eV, which makes the least direct gap 1.36 eV, as in HSE06. The band gap in HSE06 is 0.93 eV, and without phonons nothing is absorbed between the two.", "The transition across r²SCAN's least direct gap, at the zone-boundary point k = (0, 0, 1), is forbidden or nearly so: its Kane energy 2|p|²/m is under 0.01 eV. The first transition at that point whose mean Kane energy is 1 eV or more lies 2.19 eV higher.", "Some polarisation reaches 1 per μm at 1.49 eV, and at 2.10 eV all of them do, a spread of 0.61 eV. By axis, it is first reached at 1.49 eV across c and 2.10 eV along c.", "Up to 8 eV, the mean ε₂, smoothed by 0.1 eV, has a peak of 21 at 4.5 eV.", "Light of 589 nm lies above the direct gap, so the index there is the real part of a complex one, which we haven't tested and which can change fast with the wavelength. The mean index rises by 0.3000 from 656 to 486 nm, for an Abbe number of 8.4, which doesn't count, since the crystal absorbs at or near those wavelengths.", "Sunlight (AM1.5G) offers 51.8 mA/cm² above the band gap of 0.93 eV, of which a film 500 nm thick on a mirror, with no reflection at its front, absorbs 28.1 by direct transitions. With only the radiative loss of a perfect absorber with that gap, a film's efficiency would be 16.2%. With so indirect a gap a real film also absorbs with a phonon's help, as silicon does, and could be far more efficient.", "The onsets share the error of HSE06's gap. In our tests on 27 semiconductors to which it gave under 1 eV, HSE06 missed the measured gap by 0.2 eV on average.", "The remaining notes are on the crystal's structure and ground state.", "The crystal lies 87 meV per atom above another structure of this formula, one from the Materials Project in space group P-3m1.", "At its size, the gap in r²SCAN is typically 20 to 40% too narrow, by our tests, and can be under half the real one."]}, "run_times": {"this_property": ["HSE06 single point with band energies (5 atoms, 147 k-points, bands at 3 k-points): 10 s on 16 vCPUs (Intel Xeon).", "r²SCAN single point with independent-particle optics (5 atoms, 400 k-points, 200-point k-mesh for the optics, 47 bands, k·p interpolation between the k-points): 33 s on 4 vCPUs (Intel Xeon).", "r²SCAN single point with independent-particle optics (5 atoms, 400 k-points, 1 k-point for the optics, 13 empty bands): 17 s on 4 vCPUs (Intel Xeon).", "Together these used 6.0 vCPU-minutes."]}}